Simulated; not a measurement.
{"formula": "K5CuAs2", "space_group": "P6_3/mmc", "property": "large polarons", "method": {"name": "r²SCAN+rVV10, by Fröhlich's model and Feynman's solution of it, from the band masses, the Born charges and the vibrations at Γ, with the response to a field in r²SCAN", "program": "dft", "known_error": "In our tests on six simple semiconductors and halides, the electrons' coupling lay within 20% of the value that follows from measurements in five (listed by Devreese, arXiv:cond-mat/0004497) and was half of it in CuCl (whose measured phonon we took from memory), and holes, edges of d or f bands and compounds of Pb, Bi or Po weren't tested."}, "notes": ["Spin–orbit coupling is left out. Where an edge is made of the levels of As, other than s levels, it can change that carrier's mass severalfold, and the other values change with the mass.", "Masses are in electron masses, at the polar phonons' energy from each band edge, and α is the Fröhlich coupling. The model leaves out short-range forces, which can trap a carrier whatever its α."], "caution": "Some of these results are doubtful; see the notes after them.", "structure": {"cell": {"a": 5.686, "c": 18.625}, "sites": [["K", "2c", "1/3", "2/3", 0.25], ["K", "4e", 0, 0, 0.1472], ["K", "4f", "1/3", "2/3", 0.05], ["Cu", "2d", "1/3", "2/3", 0.75], ["As", "4f", "1/3", "2/3", 0.6266]], "relaxed_in": "r²SCAN+rVV10", "starting_structure": "a calculated one from the Materials Project"}, "values": {"electron_frohlich_coupling": 1.46, "electron_polaron_binding_meV": 22, "electron_polaron_mass_m_e": 0.33, "hole_frohlich_coupling": null, "hole_polaron_binding_meV": null, "hole_polaron_mass_m_e": null, "mean_longitudinal_polar_phonon_meV": 15}, "ground_state": {"method": "r²SCAN+rVV10", "program": "dft", "energy_above_hull_meV_per_atom": 0, "magnetic_order": "none"}, "notes_on_the_results": {"notes": ["ε∞ is 5.46 and ε₀ is 11.7, and 1/ε∞ − 1/ε₀, as a mean over directions, is 0.0933. The longitudinal polar modes that screen most lie between 8 and 20 meV.", "Electrons, at Γ: the conductivity mass is 0.25, and α uses ⟨√m⟩² = 0.26. Summed over the polar modes, α is 1.46, and with a mean phonon of 15 meV the length √(ħ/2mω) is 31.8 Å. The polaron is bound by 22.0 meV, and its mass is 0.33.", "Holes, at M: by our interpolation, one of their bands is flat, or curves the other way, in some direction, so no mass is given, and the model isn't applied.", "Each band within 0.12 eV of an edge is calculated out to 0.4 Å⁻¹ from it, and interpolated smoothly between the calculated directions. The conductivity mass is from the carriers' mean squared speed in those bands, by Boltzmann's weights. Their kT is set to two fifths of the phonons' energy, so that a parabolic band's current would be carried at that energy.", "For the coupling and the range of masses, a band is taken as a parabola in each direction, which understates α and the polaron's mass where it flattens further out. Where it doesn't reach the phonons' energy, the parabola is fitted where it comes nearest to that, and is rough. In the coupling, a split-off band counts by its Boltzmann factor at 300 K, or is left out if it's over 0.04 eV away and flat in some direction. A polaron's mass is the conductivity mass times the factor that Feynman's whole solution gives for the ellipsoid that best fits its band.", "The lowest vibration at Γ, at 7i cm⁻¹, is too near zero to tell whether the crystal would distort.", "With so narrow a calculated gap, ε∞ and a light band's mass can be far off, and the polarons' values with them.", "The remaining notes are on the crystal's structure and ground state.", "At its size, the gap in r²SCAN+rVV10 is typically 20 to 40% too narrow, by our tests, and can be under half the real one."]}, "run_times": {"this_property": ["r²SCAN+rVV10 finite-difference Γ-point phonons with their ground state, 2 runs (16 atoms): 91 s (98 k-points) and 6.4 min (484 k-points) on 16 vCPUs (AMD EPYC).", "r²SCAN DFPT permittivity and Born charges with their ground state (16 atoms, 98 k-points, further k-points of its own for the field's response): 96 s on 16 vCPUs (AMD EPYC).", "r²SCAN+rVV10 single point with band energies, 2 runs (16 atoms, 72 k-points): 12 s (bands at 42 k-points) and 14 s (bands at 49 k-points) on 16 vCPUs.", "r²SCAN+rVV10 single point with band energies (16 atoms, 72 k-points, bands at 169 k-points): 91 s on 4 vCPUs (Intel Xeon).", "Together these used 2.7 vCPU-hours."]}}